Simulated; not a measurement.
{"formula": "PrCuAl3", "space_group": "I4mm", "property": "Bader charges", "method": {"name": "r²SCAN, with Bader's analysis of the density", "program": "our DFT code", "known_error": "In our tests on ten compounds of lanthanides with 4f in the core, our DFT code's charge on the lanthanide was 0.03 to 0.08 e higher than VASP's, and no other element's differed by more."}, "notes": ["Sites are numbered by element in the order of the structure's list, and are given only where an element's atoms differ by 0.05 e or more.", "A Bader charge is not an oxidation state: in a salt it's usually smaller, and in an alloy it also counts how the atoms share the space.", "Our own script averages the atoms' charges, and gives any maximum of the density on a bond between two like atoms of a non-metal or metalloid to those atoms.", "Electrons between the atoms, as in an electride, count as an atom's unless the density has a maximum there.", "The remaining notes are on the crystal's structure and ground state.", "Pr is calculated as trivalent, with its 4f electrons held in the core, so their moment and levels are left out. Its PAW file is pslibrary's, regenerated with an added f projector that was set by agreement with VASP."], "values": {"mean_charges_e": {"Pr": 1.37, "Cu": -2.33, "Al": 0.32}, "charges_of_unlike_sites_e": {"Al1": -0.3, "Al2": 0.63}, "mean_basin_volumes_Å3": {"Pr": 21.5, "Cu": 25.7, "Al": 16.1}}, "structure": {"cell": {"a": 4.244, "c": 10.603}, "sites": [["Pr", "2a", 0, 0, 0], ["Cu", "2a", 0, 0, 0.3665], ["Al", "2a", 0, 0, 0.5926], ["Al", "4b", 0, 0.5, 0.2507]], "relaxed_in": "r²SCAN", "starting_structure": "a calculated one from the Materials Project"}, "ground_state": {"method": "r²SCAN", "program": "our DFT code", "energy_above_hull_meV_per_atom": 0, "magnetic_order_without_4f_moments": "none"}, "run_times": {"this_property": ["Our DFT code, r²SCAN single point with Bader charges (5 atoms, 864 k-points): 16 s on 4 vCPUs (AMD EPYC)."]}}